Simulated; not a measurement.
{"formula": "MgAgGa14", "space_group": "P4/mmm", "property": "relaxed structure and formation energy", "method": {"name": "r²SCAN", "program": "dft", "known_error": "On alloys and other crystals with few anions or none in our tests, it missed measured formation enthalpies by 0.05 eV per atom and volumes by 1.5% on average. Its competing phases and elements may have used any of our builds. Put on one zero, their energies agreed within 0.13 meV per atom in nine of ten, but about one magnetic run in fifty ended in another state."}, "notes": ["The hull is built from a list of measured and predicted phases of these elements, in the same method. Most of those were relaxed by a learned potential and then loosely by DFT, which in a few left the potential's cell as it was.", "In our tests the cohesive energies of 22 transition metals missed by 0.4 eV per atom on average, and a compound carries its elements' errors in proportion.", "The states at the Fermi level are averaged over about 0.1 eV.", "A label such as Ga1 counts that element's sites, in the structure's order.", "The formation energy is relative to hcp Mg, fcc Ag and α-Ga.", "Our list of phases has no other structure of this formula, so none was compared."], "values": {"formation_energy_eV_per_atom": 0.093, "energy_above_hull_meV_per_atom": 125, "cohesive_energy_eV_per_atom": 2.68, "band_gap_eV": 0.0, "states_at_fermi_level_per_eV_per_atom": 0.34, "unenhanced_sommerfeld_coefficient_mJ_per_K2_per_mol_of_atoms": 0.81, "density_g_per_cm3": 6.48, "volume_Å3_per_atom": 17.76, "magnetic_order": "none", "dimensions_of_bonding": 3, "is_polar": false, "nearest_neighbours_Å": {"Ag–Ga": 2.91, "Ga–Ga": 2.91, "Mg–Ga": 2.93}, "neighbours": {"Mg": "12 Ga at 2.93 Å [cuboctahedron]", "Ag": "12 Ga (8 at 2.91 and 4 at 2.93 Å) [cuboctahedron]", "Ga1, Ga2 and Ga3": "12 Ga at 2.92 to 2.95 Å [cuboctahedron]", "Ga4": "8 Ga at 2.92 Å, 2 Mg at 2.93 Å and 2 Ag at 2.93 Å [cuboctahedron]", "Ga5": "1 Ag at 2.91 Å, 10 Ga at 2.91 to 2.95 Å and 1 Mg at 2.93 Å [cuboctahedron]"}, "lowest_mixture_of_other_formulas": [{"formula": "Ga", "share_of_atoms": 0.698}, {"formula": "Mg2Ga5", "space_group": "I4/mmm", "share_of_atoms": 0.219, "formation_energy_eV_per_atom": -0.137, "structure_is_from": "the Materials Project"}, {"formula": "Ag3Ga", "space_group": "R3", "share_of_atoms": 0.083, "formation_energy_eV_per_atom": -0.014, "structure_is_by_analogy": true}], "energy_above_that_mixture_meV_per_atom": 125}, "structure": {"cell": {"a": 5.866, "c": 8.257}, "sites": [["Mg", "1a", 0, 0, 0], ["Ag", "1c", 0.5, 0.5, 0], ["Ga", "1b", 0, 0, 0.5], ["Ga", "1d", 0.5, 0.5, 0.5], ["Ga", "2e", 0, 0.5, 0.5], ["Ga", "2f", 0, 0.5, 0], ["Ga", "8r", 0.2518, 0.2518, 0.2484]], "relaxed_in": "r²SCAN", "before_relaxation": {"source": "a calculated one from the Alexandria database", "space_group": "P4/mmm", "cell": {"a": 6.255, "c": 7.679}, "sites": [["Mg", "1a", 0, 0, 0], ["Ag", "1c", 0.5, 0.5, 0], ["Ga", "1b", 0, 0, 0.5], ["Ga", "1d", 0.5, 0.5, 0.5], ["Ga", "2e", 0, 0.5, 0.5], ["Ga", "2f", 0, 0.5, 0], ["Ga", "8r", 0.2542, 0.2542, 0.2515]]}}, "notes_on_the_results": {"notes": ["DFT reaches this structure both by itself and after a learned potential has taken the relaxation's first steps. No distortion of lower symmetry was looked for, except any that an order of spins or orbitals brings, so the crystal may be unstable against one.", "The relaxed crystal is itself among the listed phases, one from Alexandria.", "No moments survive from a start with parallel spins."]}, "run_times": {"relaxation_and_ground_state": ["The learned potential PET-MAD, first guess at the structure, which DFT may not use (16 atoms): 11 s on 4 vCPUs (Intel Xeon).", "r²SCAN single point, 4 runs (16 atoms): from 13 s (108 k-points, light settings) to 30 s (36 k-points, spin-polarised) on 4 vCPUs (Intel Xeon), summing to 94 s.", "r²SCAN relaxation, 3 runs (16 atoms): from 8 s (75 k-points, 7 steps) to 38 s (768 k-points, 4 steps) on 16 vCPUs (Intel Xeon), summing to 58 s.", "r²SCAN relaxation, 2 runs (16 atoms): 16 s (54 k-points, 5 steps) and 79 s (64 k-points, 12 steps) on 4 vCPUs (Intel Xeon).", "r²SCAN single point with band energies (16 atoms, 150 k-points, bands at 97 k-points): 8 s on 16 vCPUs (AMD EPYC).", "Together these used 31 vCPU-minutes."]}}